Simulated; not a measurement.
{"formula": "Na2GeIr2S6", "space_group": "C2/m", "property": "Bader charges", "method": {"name": "r²SCAN, with Bader's analysis of the density", "program": "our DFT code", "known_error": "In our tests on over 100 crystals, our DFT code's and VASP's mean charges of an element differed by 0.01 e in the median, and by about 0.3 e at most, in perchlorates, where our DFT code's match a calculation with all the electrons."}, "notes": ["A Bader charge is not an oxidation state: in a salt it's usually smaller, and in an alloy it also counts how the atoms share the space.", "Our own script averages the atoms' charges, and gives any maximum of the density on a bond between two like atoms of a non-metal or metalloid to those atoms.", "The values leave out spin–orbit coupling.", "The remaining notes are on the crystal's structure and ground state.", "The gap in r²SCAN is typically 20 to 30% too narrow, by our tests."], "structure": {"cell": {"a": 6.151, "b": 10.737, "c": 6.833, "beta": 107.48}, "sites": [["Na", "4g", 0, 0.1651, 0], ["Ge", "2c", 0, 0, 0.5], ["Ir", "4h", 0, 0.3328, 0.5], ["S", "4i", 0.2766, 0, 0.3109], ["S", "8j", 0.2337, 0.1717, 0.6903]], "relaxed_in": "r²SCAN", "starting_structure": "a calculated one from the Alexandria database"}, "values": {"mean_charges_e": {"Na": 0.86, "Ge": 1.3, "Ir": 0.63, "S": -0.71}, "mean_basin_volumes_Å3": {"Na": 9.6, "Ge": 11.7, "Ir": 15.7, "S": 25.3}}, "ground_state": {"method": "r²SCAN", "program": "our DFT code", "energy_above_hull_meV_per_atom": 0, "magnetic_order": "none"}, "run_times": {"this_property": ["Our DFT code, r²SCAN single point with Bader charges (11 atoms, 180 k-points): 15 s on 4 vCPUs (AMD EPYC)."]}}